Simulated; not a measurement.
{"formula": "Ni4Rh3Zn", "space_group": "I4/mmm", "property": "orbital make-up of the electronic states", "method": {"name": "r²SCAN, with Löwdin's projections of the states", "program": "our DFT code", "known_error": "In our tests on 61 crystals, our DFT code and VASP agreed within 0.05 eV on a centre and 1 point on a share nine times in ten, but another choice of orbitals often changes a share by 10 to 60% of itself, and typically moves a centre by 0.1 eV, or by 0.3 for an early metal's d and 0.7 for a metal's p."}, "notes": ["Our DFT code projects the states on free atoms' orbitals, made orthogonal by Löwdin's method, and our own script averages over energy, so counts and shares are approximate.", "A shell's centre is the mean energy of the middle 80% of its filled states, over all its element's atoms, and its marks are the means around their 10% and 90% points. Its count includes its share of the bonds, so a formally empty shell has one too.", "In our tests against measurement (in arXiv:1505.05245 and arXiv:2007.11150), r²SCAN put the d states of Zn and Cd 1.6 to 3.2 eV too high.", "Energies are from the Fermi level, and states are counted down to −12 eV, or −17 for Zn 3d. A shell may have gaps between its marks, so its centre is a mean and needn't be a level. Weight in a distant band can pull a mark far out, and the centre too.", "Densities of states are of both spins, and are converged to about 5%, except beside narrow peaks and in dips. Those at the Fermi level are averaged over about 0.1 eV, so beside a steep edge they take in its tail.", "The rest of the states lies in shells that aren't named, such as most elements' outer s, or in no orbital, as between the atoms. Most metals' empty p shells aren't projected on, so their neighbours' counts and shares take in part of that weight.", "The remaining notes are on the crystal's structure and ground state.", "r²SCAN can give a metal moments that are too large, or that the real one lacks, and can choose the wrong order."], "caution": "The crystal's structure or ground state is in some doubt; see the notes after the results.", "structure": {"cell": {"a": 3.669, "c": 14.589}, "sites": [["Ni", "8g", 0, 0.5, 0.1261], ["Rh", "2a", 0, 0, 0], ["Rh", "4e", 0, 0, 0.2518], ["Zn", "2b", 0, 0, 0.5]], "relaxed_in": "r²SCAN", "starting_structure": "a calculated one from the Alexandria database"}, "values": {"filled_shells": {"Ni 3d": {"electrons_per_atom": 8.8, "centre_eV": -2.15, "lower_mark_eV": -4.1, "upper_mark_eV": -0.7}, "Rh 4d": {"electrons_per_atom": 8.4, "centre_eV": -2.96, "lower_mark_eV": -5.3, "upper_mark_eV": -0.6}, "Zn 3d": {"electrons_per_atom": 10.0, "centre_eV": -7.2, "lower_mark_eV": -7.4, "upper_mark_eV": -6.4}}, "states_at_the_fermi_level_per_eV_per_atom": 0.83, "mean_states_per_eV_per_atom_in_ranges_from_the_fermi_level": {"−1.5 to 0 eV": 1.61, "−0.3 to 0 eV": 0.91, "0 to 0.3 eV": 0.92, "0 to 1.5 eV": 0.68}, "shares_at_the_fermi_level_percent": {"Ni 3d": 48, "Rh 4d": 41, "the rest": 11}, "states_at_the_fermi_level_per_eV_per_atom_of_its_element": {"Ni 3d": 0.8, "Rh 4d": 0.91, "Zn 3d": 0.033}}, "ground_state": {"method": "r²SCAN", "program": "our DFT code", "energy_above_hull_meV_per_atom": 64, "magnetic_order": "ferromagnetic"}, "notes_on_the_results": {"notes": ["Within 1.5 eV of the Fermi level the density of states, per eV and atom and averaged over about 0.1 eV, is highest (2.14) at −1.00 eV. Within 1.5 eV of the Fermi level it is lowest (0.29) at +1.35 eV.", "The remaining notes are on the crystal's structure and ground state.", "The ground state leaves out spin–orbit coupling, which is strong on Rh, and can change or remove the moments, and with them the order and any gap."]}, "run_times": {"this_property": ["Our DFT code, r²SCAN single point with density of states (8 atoms, 10×10×10 k-mesh, 18×18×18 k-mesh for the density of states, spin-polarised): 67 s on 16 vCPUs (Intel Xeon)."]}}